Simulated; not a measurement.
{"formula": "La6P2TeSe3", "space_group": "C2/m", "property": "electric field gradients and quadrupole couplings", "method": {"name": "r²SCAN+rVV10", "program": "dft", "known_error": "In our tests on 74 crystals, 83 quadrupole couplings of various elements lay typically 10% from the measured ones, and within 25% four times in five, though small ones can be far off."}, "notes": ["The gradients are for atoms at rest. Vzz is the tensor's principal value of largest size. A coupling is the size of eQVzz/h, for the isotope's tabulated quadrupole moment Q (Stone, IAEA, INDC(NDS)-0833, 2021). A site's number counts its element's sites in the structure's order.", "Spin–orbit coupling is left out, which can move the gradients at and beside Te. In our tests it moved some heavy elements' by next to nothing, and Bi's in Bi₂Se₃ by over half."], "caution": "Some of these results are doubtful; see the notes after them.", "structure": {"cell": {"a": 18.883, "b": 4.324, "c": 8.714, "beta": 103.06}, "sites": [["La", "4i", 0.1712, 0, 0.5747], ["La", "4i", 0.1735, 0, 0.1036], ["La", "4i", 0.4927, 0, 0.7318], ["P", "4i", 0.3323, 0, 0.6653], ["Te", "2a", 0, 0, 0], ["Se", "2c", 0, 0, 0.5], ["Se", "4i", 0.3376, 0, 0.1656]], "relaxed_in": "r²SCAN+rVV10", "starting_structure": "a calculated one from the Alexandria database"}, "values": {"sites": {"La1": {"Vzz_1e21_V_per_m2": 0.79, "asymmetry": 0.74, "Vzz_axis": "at 75° to its shortest bond (to P)", "isotope": "139La", "quadrupole_coupling_size_MHz": 3.95, "highest_NQR_line_MHz": 0.797}, "La2": {"Vzz_1e21_V_per_m2": 2.04, "asymmetry": 0.07, "Vzz_axis": "along its bonds to Se and Te", "isotope": "139La", "quadrupole_coupling_size_MHz": 10.2, "highest_NQR_line_MHz": 2.18}, "La3": {"Vzz_1e21_V_per_m2": -1.7, "asymmetry": 0.36, "Vzz_axis": "along its bonds to P and Se", "isotope": "139La", "quadrupole_coupling_size_MHz": 8.49, "highest_NQR_line_MHz": 1.79}, "P": {"Vzz_1e21_V_per_m2": 0.4, "asymmetry": 0.19}, "Te": {"Vzz_1e21_V_per_m2": 0.76, "asymmetry": 0.57}, "Se1": {"Vzz_1e21_V_per_m2": 2.77, "asymmetry": 0.1}, "Se2": {"Vzz_1e21_V_per_m2": -1.87, "asymmetry": 0.15}}}, "ground_state": {"method": "r²SCAN+rVV10", "program": "dft", "energy_above_hull_meV_per_atom": 21, "magnetic_order": "none"}, "notes_on_the_results": {"notes": ["At P, Te, Se1 and Se2, a coarser mesh of k-points may change the gradient by up to a quarter, or by 0.04 × 10²¹ V/m² where it is small."]}, "run_times": {"this_property": ["r²SCAN+rVV10 single point with electric field gradients, 2 runs (12 atoms): 18 s (288 k-points) and 36 s (648 k-points) on 16 vCPUs (AMD EPYC)."]}}